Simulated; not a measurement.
{"formula": "Na2UTiO6", "space_group": "R3", "property": "elastic stiffness", "method": {"name": "r²SCAN, from the stresses under strains of about 1% with the atoms relaxed, at 0 K", "program": "dft", "known_error": "In our tests of r²SCAN on semiconductors and insulators without moments, the bulk modulus was typically 6% from the measured one (167 crystals), and the shear modulus 4%, mostly too high (57)."}, "notes": ["The constants are the independent ones, in Voigt's notation, with x along a and y in the plane of a and b.", "The first three moduli are a polycrystal's, as Hill's means of Reuss's and Voigt's bounds, and they give the sound speeds and the Debye temperature. The hydrostatic bulk modulus is a single crystal's, in the limit of zero pressure. The minimum conductivity is Cahill's estimate of what vibrations alone would carry in the same solid fully disordered, at high temperature, and isn't the crystal's.", "An elastically stable crystal can still have unstable vibrations.", "The values leave out spin–orbit coupling.", "The remaining notes are on the crystal's structure and ground state.", "Where empty 5f levels set the gap, that in r²SCAN can be far narrower than a hybrid functional's, and we haven't tested it against measurement.", "With spin–orbit coupling a gap in r²SCAN is usually too narrow, so it needn't be nearer the real one than the gap without."], "caution": "Some of these results are doubtful; see the notes after them.", "values": {"bulk_modulus_GPa": 78.6, "shear_modulus_GPa": 28.1, "young_modulus_GPa": 75.3, "poisson_ratio": 0.34, "elastically_stable": true, "elastic_constants_GPa": {"C11": 188, "C12": 125, "C13": 28.0, "C33": 81.9, "C44": 19.6, "C14": 5.7, "C15": -6.8}, "density_g_per_cm3": 5.31, "hydrostatic_bulk_modulus_GPa": 66.0, "bulk_modulus_bounds_GPa": [66.0, 91.2], "shear_modulus_bounds_GPa": [23.5, 32.7], "universal_anisotropy_index": 2.3, "bulk_over_shear_modulus": 2.8, "young_moduli_along_x_y_z_GPa": [93.1, 93.1, 76.9], "linear_compressibilities_along_x_y_z_per_TPa": [2.24, 2.24, 10.7], "longitudinal_sound_speed_km_per_s": 4.67, "transverse_sound_speed_km_per_s": 2.3, "mean_sound_speed_km_per_s": 2.58, "debye_temperature_K": 324, "minimum_lattice_thermal_conductivity_W_per_m_K": 0.92}, "structure": {"cell": {"a": 5.457, "c": 15.555}, "sites": [["Na", "3a", 0, 0, 0], ["Na", "3a", 0, 0, 0.2757], ["U", "3a", 0, 0, 0.4829], ["Ti", "3a", 0, 0, 0.7974], ["O", "9b", 0.0549, 0.7184, 0.4035], ["O", "9b", 0.0597, 0.3587, 0.5447]], "relaxed_in": "r²SCAN", "starting_structure": "a calculated one, made by putting other elements into a structure from the Materials Project or the Crystallography Open Database and relaxing it with the learned potential PET-OMat"}, "ground_state": {"method": "r²SCAN", "program": "dft", "energy_above_hull_meV_per_atom": 27, "magnetic_order": "none"}, "notes_on_the_results": {"notes": ["The crystal is so anisotropic that its polycrystal's moduli are only a rough guide."]}, "run_times": {"this_property": ["r²SCAN relaxation in a fixed cell for the elastic constants, 5 runs (10 atoms, 162 k-points): from 8 s (1 step) to 94 s (6 steps) on 4 vCPUs, summing to 5.3 min."]}}